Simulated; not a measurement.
{"formula": "LiAl", "space_group": "Fd-3m", "property": "relaxed structure and ground state", "method": {"name": "LAK", "program": "VASP 6.6.1", "in_general": "The crystal is relaxed with density functional theory in VASP, a plane-wave PAW code, using LAK, a meta-GGA functional, with spin. DFT starts from a learned potential's guess (PET-MAD or PET-OMat) where that lies near the starting structure, and from the starting structure too where the guess goes far. A few collinear magnetic orders are tried wherever a moment survives, and the relaxation keeps the starting symmetry unless such an order lowers it. All this is at 0 K, for perfectly ordered crystals, without zero-point energy, spin–orbit coupling, a Hubbard U or long-range dispersion forces. VASP gives the energies, forces and stresses, and our own optimiser moves the atoms and the cell, with the stress corrected for the finite cutoff."}, "values": {"volume_Å3_per_atom": 15.79, "density_g_per_cm3": 1.78, "formation_energy_eV_per_atom": -0.191, "band_gap_eV": 0.0, "magnetic_order": "none"}, "structure": {"origin_choice": 2, "cell": {"a": 6.322}, "sites": [["Li", "8a", 0.125, 0.125, 0.125], ["Al", "8b", 0.375, 0.375, 0.375]], "relaxed_in": "LAK", "starting_structure": "a calculated one from the Materials Project", "before_relaxation": {"space_group": "Fd-3m", "origin_choice": 2, "cell": {"a": 6.327}, "sites": [["Li", "8a", 0.125, 0.125, 0.125], ["Al", "8b", 0.375, 0.375, 0.375]]}}, "notes_on_the_results": {"notes": ["Relaxed LiAl: space group Fd-3m, 4 atoms in the primitive cell, 15.79 Å³ per atom, 1.78 g/cm³", "Neighbours: Li has 4 Li at 2.74 Å and 10 Al (4 at 2.74 and 6 at 3.16 Å). Al has 10 Li (4 at 2.74 and 6 at 3.16 Å) and 4 Al at 2.74 Å.", "Formation energy: −0.191 eV per atom, from bcc Li (space group Im-3m) and fcc Al (space group Fm-3m).", "Magnetism: no moments survive from a start with parallel spins.", "Band gap (LAK): none, as the valence and conduction bands overlap, by at least 0.30 eV. The density of states at the Fermi level, averaged over about 0.1 eV, is 0.14 per eV per atom."]}, "run_times": {"this_calculation": ["VASP, LAK single point (4 atoms, 4×4×4 k-mesh, spin-polarised, light settings): 49 s on 4 vCPUs (AMD EPYC).", "The learned potential PET-OMat, finite-difference Hessian to precondition DFT's relaxation, 2 runs (4 atoms): 9 to 13 s each on 4 vCPUs.", "VASP, LAK relaxation, 2 runs (4 atoms, 3 steps): 2.2 min (7×7×7 k-mesh) and 3.0 min (12×12×12 k-mesh) on 4 vCPUs (AMD EPYC).", "VASP, LAK single point with band energies (4 atoms, 9×9×9 k-mesh, bands at 294 k-points): 5.5 min on 4 vCPUs (AMD EPYC).", "Together these used 47 vCPU-minutes."]}}